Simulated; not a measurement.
{"material": "YIr₂ on ZnO(10-10)", "family": "contacts to zinc oxide and gallium oxide", "design": {"semiconductor": "ZnO", "face": "(10-10)", "contact": "YIr2"}, "name": "YIr₂ on ZnO(10-10)", "semiconductor": "ZnO", "semiconductor_face": "(10-10)", "contact": "YIr2", "contact_structure": "relaxed from COD 2310885", "contact_space_group": "Fd-3m", "spin": "none, so any magnetic order is left out", "terminating_element": null, "segregated_element": null, "method": "Periodic cells of alternating semiconductor and contact, each with two interfaces and its own orientation of the contact, which takes the strain. The learned potential PET-MAD chose each cell's endings and arrangement. Our DFT code then relaxed all but the semiconductor's middle in r²SCAN (PAW, 480 eV). A barrier joins r²SCAN's Fermi level to the bulk's HSE06 band edges through the electrostatic potential in that middle, with spin–orbit coupling in the valence edge. It and the interface energy are means of the cell's two interfaces. The interface energy is against the bulk semiconductor and the strained contact, whose strain energy is the learned potential's, at the chemical potentials given, which are in the middle of any range that is left free, and against the pure element for any added atoms. That with no reservoir has each cell at the potentials that favour it least, of those that the two crystals allow. A relaxation has settled once its forces are under 0.12 eV/Å and the next step promises under 0.03 eV, or once they are under 0.35 eV/Å and two steps have gained under 0.03 eV.", "check_against_measurements": {"summary": "This method failed its comparison with measurements on such contacts. Against published electron barriers of 28 contacts on ZnO and β-Ga₂O₃, it was 0.57 eV off (root mean square), and 0.28 eV too low on average. The difference between two contacts was 0.75 eV off, which is worse than the 0.25 eV of predicting none, as it makes barriers vary with the metal far more than measured ones do. Compounds and interface energies are unchecked. That comparison came before the search was made to favour stoichiometric faces, and a rerun of most of its cases was still worse than predicting none. The calculated gaps of ZnO and β-Ga₂O₃ are only 2.50 and 4.19 eV, against a measured 3.35 (as quoted in Allen's thesis, University of Canterbury, 2008) and 4.88 (as quoted by Mock et al., Physical Review B 96, 245205, 2017), so hole barriers are probably too low. So these values are this method's, and aren't known to be a real contact's.", "properties": {}}, "notes": ["every interface is clean and at 0 K; the search lets the outer 3 to 4 Å of each crystal mix, which for a reactive metal can take up most or all of the contact, as that may be only 11 Å thick", "the search is short and can miss the lowest arrangement, and the barriers have no image lowering or band bending", "the k-mesh is shifted to leave out the zone's centre, so states at a band's very edge aren't sampled; a negative barrier means that the Fermi level lies in the band, and its size is rough", "VASP supplied the band edges' small steps from the k-mesh to the true extrema, and the spin–orbit shift", "in choosing the cells, any more or less O than a stoichiometric face has was priced at whichever end of the semiconductor's range of chemical potentials favours it least"], "caution": "Some of these results are doubtful; see the notes after them.", "electron_barrier_eV": -0.4, "hole_barrier_eV": 2.9, "hse06_band_gap_eV": 2.5, "interface_energy_J_per_m2": -0.83, "interface_energy_with_no_reservoir_J_per_m2": 0.68, "values_are": "means over the cells", "cells_without_a_result": 0, "barrier_standard_error_eV": 0.34, "barrier_standard_error_is": "from the difference between a cell's two interfaces", "chemical_potentials_against_the_elements_eV": {"Zn": -1.64, "O": -1.64, "Y": -1.33, "Ir": -0.66}, "cells": [{"contact_face": "(111)", "contact_strains_percent": [5.2, -2.0], "area_angstrom2": 50.8, "formula": "Ir26O50Y19Zn49", "electron_barrier_eV": -0.4, "hole_barrier_eV": 2.9, "interface_energy_J_per_m2": -0.83, "rough_electron_barriers_at_the_semiconductors_upper_and_lower_faces_from_the_field_in_its_middle_eV": [-0.06, -0.74], "k_mesh": [6, 4, 1], "largest_force_eV_per_angstrom": 0.09, "relaxation_settled": true, "thickest_mixed_layer_angstrom": 3.2, "contact_atoms": 45, "contact_atoms_over_3.6_angstrom_from_the_semiconductors": 24, "structure_from_the_learned_potential": {"lattice_angstrom": [[0.0, 5.226, 0.0], [-9.716, 0.0, 0.0], [3.797, 0.698, 40.411]], "species": ["Ir", "Ir", "Ir", "Ir", "Ir", "Ir", "Y", "Y", "Zn", "Ir", "Y", "Ir", "Zn", "Zn", "Y", "O", "O", "Y", "Y", "O", "O", "Zn", "O", "O", "Zn", "Zn", "O", "O", "Zn", "O", "O", "O", "Zn", "Zn", "Zn", "Zn", "O", "Zn", "O", "Zn", "O", "Zn", "O", "Zn", "O", "Zn", "O", "Zn", "O", "Zn", "O", "Zn", "O", "Zn", "O", "Zn", "O", "Zn", "O", "Zn", "O", "Zn", "O", "Zn", "O", "Zn", "O", "Zn", "O", "Zn", "O", "Zn", "O", "Zn", "O", "Zn", "O", "Zn", "O", "Zn", "O", "Zn", "O", "Zn", "Zn", "Zn", "O", "O", "O", "O", "Zn", "O", "O", "Zn", "Zn", "Zn", "Zn", "O", "Zn", "O", "O", "O", "O", "Zn", "O", "Zn", "Zn", "Y", "O", "Y", "O", "Zn", "Zn", "O", "Y", "Zn", "Y", "Ir", "Ir", "Y", "Ir", "Ir", "Ir", "Ir", "Ir", "Ir", "Y", "Y", "Ir", "Ir", "Y", "Y", "Ir", "Ir", "Ir", "Ir", "Ir", "Ir", "Y", "Y", "Ir", "Ir", "Y", "Y"], "cartesian_positions_angstrom": [[-0.691, 1.665, -15.094], [-0.627, 4.262, -15.063], [-5.56, 1.705, -14.894], [-5.589, 4.251, -14.89], [-3.204, 2.986, -14.888], [-8.046, 0.354, -14.709], [-3.352, 0.38, -13.381], [-7.803, 2.904, -13.16], [-6.242, 0.404, -12.804], [-0.332, 0.394, -12.826], [-1.468, 2.986, -12.486], [-4.808, 2.958, -12.265], [-4.847, 5.132, -10.796], [-1.656, 0.166, -10.638], [-8.459, 5.235, -10.661], [-8.287, 3.003, -10.658], [-1.456, 3.334, -10.274], [-6.445, 2.563, -9.742], [-3.259, 2.6, -9.605], [-3.288, 0.405, -9.441], [-6.558, 0.402, -9.454], [-0.013, 2.582, -9.248], [-0.158, 0.645, -9.193], [-6.445, 3.172, -7.605], [-3.242, 5.19, -7.477], [-6.482, 5.174, -7.496], [-3.264, 3.191, -7.497], [-9.688, 3.226, -7.435], [-0.026, 5.205, -7.356], [-4.875, 0.59, -6.582], [-8.066, 0.6, -6.548], [-1.672, 0.615, -6.521], [-8.051, 2.577, -6.523], [-1.624, 2.588, -6.507], [-4.877, 2.568, -6.512], [-4.859, 0.005, -4.651], [-4.86, 3.246, -4.704], [-1.624, -0.003, -4.623], [-1.62, 3.247, -4.686], [-8.094, -0.003, -4.635], [-8.089, 3.242, -4.7], [-6.478, 2.62, -3.74], [-6.478, 0.64, -3.74], [-3.239, 2.62, -3.74], [-3.239, 0.64, -3.74], [0.0, 2.62, -3.74], [0.0, 0.64, -3.74], [-3.239, 0.008, -1.87], [-3.239, 3.253, -1.87], [0.0, 0.008, -1.87], [0.0, 3.253, -1.87], [-6.478, 0.008, -1.87], [-6.478, 3.253, -1.87], [-4.858, 2.62, -0.935], [-4.858, 0.64, -0.935], [-1.619, 2.62, -0.935], [-1.619, 0.64, -0.935], [-8.097, 2.62, -0.935], [-8.097, 0.64, -0.935], [-1.619, 0.008, 0.935], [-1.619, 3.253, 0.935], [-8.097, 0.008, 0.935], [-8.097, 3.253, 0.935], [-4.858, 0.008, 0.935], [-4.858, 3.253, 0.935], [-3.239, 2.62, 1.87], [-3.239, 0.64, 1.87], [0.0, 2.62, 1.87], [0.0, 0.64, 1.87], [-6.478, 2.62, 1.87], [-6.478, 0.64, 1.87], [0.0, 0.008, 3.74], [0.0, 3.253, 3.74], [-6.478, 0.008, 3.74], [-6.478, 3.253, 3.74], [-3.239, 0.008, 3.74], [-3.239, 3.253, 3.74], [-1.622, 2.61, 4.659], [-1.623, 0.626, 4.701], [-8.094, 2.626, 4.654], [-8.101, 0.651, 4.646], [-4.858, 2.632, 4.674], [-4.855, 0.652, 4.658], [-8.136, 5.211, 6.463], [-4.812, 5.212, 6.474], [-1.646, 5.198, 6.553], [-1.629, 3.215, 6.558], [-8.082, 3.24, 6.555], [-4.838, 3.235, 6.593], [-6.478, 0.679, 7.314], [0.002, 2.565, 7.429], [0.003, 0.587, 7.462], [-3.268, 0.584, 7.527], [-6.474, 2.651, 7.499], [-3.216, 2.568, 7.515], [-6.461, 5.21, 9.044], [-9.666, 5.108, 9.279], [-9.659, 3.136, 9.314], [-3.351, 5.122, 9.37], [-3.178, 3.133, 9.435], [-6.472, 3.235, 9.496], [-1.637, 0.486, 10.154], [-8.016, 0.464, 10.249], [-4.782, 2.478, 10.321], [-5.014, 0.508, 10.335], [-8.156, 2.41, 10.334], [-1.513, 2.54, 10.41], [-6.667, 4.653, 11.749], [-4.911, 3.222, 12.218], [-1.547, 5.285, 12.256], [-8.044, 3.093, 12.241], [-0.263, 2.651, 12.671], [-5.093, 1.489, 13.064], [-3.264, 0.65, 13.338], [-4.257, 4.041, 14.197], [-9.191, 0.571, 14.602], [-7.773, 3.113, 14.579], [-6.526, 0.453, 14.708], [-1.027, 3.736, 14.747], [-2.469, 1.244, 15.36], [-5.171, 2.364, 16.676], [-0.223, 2.44, 16.901], [-5.081, 5.061, 16.875], [-2.755, 3.751, 16.891], [-7.635, 1.13, 16.934], [-0.417, 5.025, 16.992], [-7.573, 3.736, 18.259], [-2.791, 1.09, 18.562], [-4.443, 3.643, 18.979], [-9.284, 1.091, 19.063], [-5.995, 1.092, 19.516], [-1.059, 3.683, 19.571], [-3.49, 4.968, 21.169], [-8.317, 2.388, 21.147], [-5.962, 3.688, 21.146], [-1.101, 1.073, 21.233], [-3.525, 2.377, 21.22], [-8.343, 5.003, 21.133], [-5.875, 1.058, 22.762], [-1.076, 3.684, 22.814], [-2.659, 1.06, 23.415], [-7.661, 3.7, 23.319], [-4.215, 3.667, 23.923], [-9.09, 1.068, 23.814]]}, "structure_relaxed_in_r2scan": {"lattice_angstrom": [[0.0, 5.226, 0.0], [-9.716, 0.0, 0.0], [3.847, 0.717, 40.402]], "species": ["Ir", "Ir", "Ir", "Ir", "Ir", "Ir", "Y", "Y", "Zn", "Ir", "Y", "Ir", "Zn", "Zn", "Y", "O", "O", "Y", "Y", "O", "O", "Zn", "O", "O", "Zn", "Zn", "O", "O", "Zn", "O", "O", "O", "Zn", "Zn", "Zn", "Zn", "O", "Zn", "O", "Zn", "O", "Zn", "O", "Zn", "O", "Zn", "O", "Zn", "O", "Zn", "O", "Zn", "O", "Zn", "O", "Zn", "O", "Zn", "O", "Zn", "O", "Zn", "O", "Zn", "O", "Zn", "O", "Zn", "O", "Zn", "O", "Zn", "O", "Zn", "O", "Zn", "O", "Zn", "O", "Zn", "O", "Zn", "O", "Zn", "Zn", "Zn", "O", "O", "O", "O", "Zn", "O", "O", "Zn", "Zn", "Zn", "Zn", "O", "Zn", "O", "O", "O", "O", "Zn", "O", "Zn", "Zn", "Y", "O", "Y", "O", "Zn", "Zn", "O", "Y", "Zn", "Y", "Ir", "Ir", "Y", "Ir", "Ir", "Ir", "Ir", "Ir", "Ir", "Y", "Y", "Ir", "Ir", "Y", "Y", "Ir", "Ir", "Ir", "Ir", "Ir", "Ir", "Y", "Y", "Ir", "Ir", "Y", "Y"], "cartesian_positions_angstrom": [[-0.738, 1.636, -15.118], [-0.699, 4.277, -15.091], [-5.612, 1.678, -14.934], [-5.643, 4.233, -14.918], [-3.245, 2.966, -14.945], [-8.101, 0.334, -14.702], [-3.394, 0.357, -13.415], [-7.823, 2.886, -13.192], [-6.235, 0.37, -12.828], [-0.418, 0.389, -12.838], [-1.535, 2.972, -12.517], [-4.792, 2.966, -12.132], [-4.833, 5.225, -10.802], [-1.67, 0.171, -10.645], [-8.455, 5.254, -10.736], [-8.287, 2.994, -10.728], [-1.434, 3.352, -10.293], [-6.449, 2.592, -9.76], [-3.237, 2.615, -9.599], [-3.265, 0.429, -9.404], [-6.566, 0.421, -9.466], [0.006, 2.581, -9.291], [-0.111, 0.648, -9.216], [-6.43, 3.183, -7.614], [-3.234, 5.198, -7.468], [-6.478, 5.188, -7.52], [-3.254, 3.203, -7.483], [-9.672, 3.228, -7.468], [-0.011, 5.209, -7.388], [-4.875, 0.602, -6.58], [-8.059, 0.608, -6.551], [-1.648, 0.623, -6.522], [-8.039, 2.585, -6.537], [-1.603, 2.598, -6.518], [-4.871, 2.58, -6.509], [-4.86, 0.009, -4.666], [-4.862, 3.25, -4.692], [-1.623, 0.0, -4.637], [-1.618, 3.248, -4.685], [-8.093, 0.0, -4.653], [-8.089, 3.244, -4.702], [-6.478, 2.62, -3.74], [-6.478, 0.64, -3.74], [-3.239, 2.62, -3.74], [-3.239, 0.64, -3.74], [0.0, 2.62, -3.74], [0.0, 0.64, -3.74], [-3.239, 0.008, -1.87], [-3.239, 3.253, -1.87], [0.0, 0.008, -1.87], [0.0, 3.253, -1.87], [-6.478, 0.008, -1.87], [-6.478, 3.253, -1.87], [-4.858, 2.62, -0.935], [-4.858, 0.64, -0.935], [-1.619, 2.62, -0.935], [-1.619, 0.64, -0.935], [-8.097, 2.62, -0.935], [-8.097, 0.64, -0.935], [-1.619, 0.008, 0.935], [-1.619, 3.253, 0.935], [-8.097, 0.008, 0.935], [-8.097, 3.253, 0.935], [-4.858, 0.008, 0.935], [-4.858, 3.253, 0.935], [-3.239, 2.62, 1.87], [-3.239, 0.64, 1.87], [0.0, 2.62, 1.87], [0.0, 0.64, 1.87], [-6.478, 2.62, 1.87], [-6.478, 0.64, 1.87], [0.0, 0.008, 3.74], [0.0, 3.253, 3.74], [-6.478, 0.008, 3.74], [-6.478, 3.253, 3.74], [-3.239, 0.008, 3.74], [-3.239, 3.253, 3.74], [-1.622, 2.609, 4.67], [-1.623, 0.624, 4.699], [-8.094, 2.624, 4.663], [-8.1, 0.65, 4.641], [-4.857, 2.631, 4.69], [-4.854, 0.651, 4.654], [-8.132, 5.208, 6.467], [-4.81, 5.211, 6.481], [-1.643, 5.193, 6.56], [-1.628, 3.209, 6.559], [-8.077, 3.238, 6.553], [-4.837, 3.234, 6.599], [-6.476, 0.679, 7.316], [0.005, 2.558, 7.448], [0.008, 0.58, 7.456], [-3.265, 0.58, 7.528], [-6.476, 2.652, 7.524], [-3.21, 2.565, 7.541], [-6.454, 5.22, 9.055], [-9.664, 5.1, 9.288], [-9.647, 3.131, 9.315], [-3.341, 5.122, 9.386], [-3.167, 3.132, 9.45], [-6.472, 3.24, 9.499], [-1.626, 0.486, 10.148], [-8.011, 0.475, 10.241], [-4.779, 2.498, 10.334], [-5.007, 0.527, 10.334], [-8.167, 2.417, 10.383], [-1.493, 2.513, 10.451], [-6.674, 4.68, 11.762], [-4.879, 3.264, 12.221], [-1.538, 5.2, 12.259], [-8.047, 3.122, 12.269], [-0.336, 2.588, 12.731], [-5.072, 1.504, 13.012], [-3.235, 0.651, 13.341], [-4.268, 4.058, 14.23], [-9.188, 0.6, 14.574], [-7.803, 3.156, 14.582], [-6.486, 0.523, 14.695], [-1.023, 3.782, 14.793], [-2.453, 1.28, 15.341], [-5.152, 2.357, 16.7], [-0.247, 2.482, 16.928], [-5.166, 5.037, 16.903], [-2.746, 3.772, 16.913], [-7.652, 1.101, 16.921], [-0.438, 5.093, 17.004], [-7.602, 3.73, 18.261], [-2.82, 1.106, 18.543], [-4.438, 3.653, 18.984], [-9.282, 1.127, 19.08], [-6.0, 1.096, 19.487], [-1.05, 3.712, 19.569], [-3.49, 4.97, 21.148], [-8.329, 2.4, 21.15], [-5.964, 3.684, 21.123], [-1.104, 1.073, 21.216], [-3.489, 2.379, 21.19], [-8.282, 5.011, 21.1], [-5.861, 1.067, 22.718], [-1.088, 3.685, 22.808], [-2.681, 1.057, 23.381], [-7.627, 3.702, 23.313], [-4.218, 3.672, 23.885], [-9.087, 1.069, 23.753]]}}], "notes_on_the_results": {"notes": ["in cell 1 one or more of the contact's atoms have at least four O neighbours, as in their oxide, which the mixed layer's thickness can miss; the barrier is that of this reacted interface", "at electron barriers under 0.37 eV the Fermi level is inside r²SCAN's own conduction band, whose electrons may hold the barrier up", "in its cell the two crystals have mixed, so the interface isn't abrupt: the barrier there is that of the mixed layer found, and not of the contact's own crystal and face, and the interface energy includes the heat of that reaction, as far as this thin cell and short search let it go", "the search could add or remove atoms at the chemical potentials given, as if from a reservoir, and the interface energy includes what that gained; had the two crystals been their only source, with pure elements left over, the same cells would give 0.68 J/m², or less if those elements reacted in turn"]}, "run_times": ["structure search with the learned potential PET-MAD (144 atoms): 804 s on 16 vCPUs (AMD EPYC).", "r²SCAN relaxation in our DFT code (144 atoms): 379 s on 16 vCPUs (Intel Xeon).", "r²SCAN single point in our DFT code (144 atoms): 1,593 s on 16 vCPUs (Intel Xeon)."]}